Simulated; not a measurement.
{"formula": "CuPdF6", "space_group": "R-3", "property": "Bader charges", "method": {"name": "r²SCAN, with Bader's analysis of the density", "program": "our DFT code", "known_error": "In our tests on over 100 crystals, our DFT code's and VASP's mean charges of an element differed by 0.01 e in the median, and by about 0.3 e at most, in perchlorates, where our DFT code's match a calculation with all the electrons."}, "notes": ["A Bader charge is not an oxidation state: in a salt it's usually smaller, and in an alloy it also counts how the atoms share the space.", "Our own script averages the atoms' charges, and gives any maximum of the density on a bond between two like atoms of a non-metal or metalloid to those atoms.", "The remaining notes are on the crystal's structure and ground state.", "r²SCAN can choose the wrong magnetic order, or give one to a crystal that really has none."], "caution": "The crystal's structure or ground state is in some doubt; see the notes after the results.", "values": {"mean_charges_e": {"Cu": 1.55, "Pd": 1.88, "F": -0.57}, "mean_basin_volumes_Å3": {"Cu": 8.1, "Pd": 10.6, "F": 12.7}}, "structure": {"cell": {"a": 4.925, "c": 13.608}, "sites": [["Cu", "3a", 0, 0, 0], ["Pd", "3b", 0, 0, 0.5], ["F", "18f", 0.0042, 0.3579, 0.2494]], "relaxed_in": "r²SCAN", "starting_structure": "a calculated one from the Materials Cloud three-dimensional crystals database, as copied in the data set Massive Atomic Diversity"}, "ground_state": {"method": "r²SCAN", "program": "our DFT code", "energy_above_hull_meV_per_atom": 0, "magnetic_order": "ferromagnetic"}, "notes_on_the_results": {"notes": ["The remaining notes are on the crystal's structure and ground state.", "A distortion to a lower symmetry strains the crystal by up to 2.7% and shifts atoms by up to 0.04 Å, which is averaged out in the structure that is given.", "Without a U, the gap in r²SCAN of a compound with moments on an open d shell can be several times too narrow."]}, "run_times": {"this_property": ["Our DFT code, r²SCAN single point with Bader charges (8 atoms, 448 k-points, spin-polarised): 24 s on 16 vCPUs (AMD EPYC)."]}}